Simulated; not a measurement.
{"formula": "C18H32CuN2O16", "space_group": "P-1", "property": "magnetic ground state among collinear orders", "method": {"name": "r²SCAN+rVV10", "program": "dft", "known_error": "On insulators without a U in our tests, it told rightly whether a magnet has a net moment or is an antiferromagnet in 124 of 135, missed measured ordered moments by 0.4 μB on average, and gave an order to 9 of 22 that really have none. Its competing phases and elements may have used any of our builds. Put on one zero, their energies agreed within 0.13 meV per atom in nine of ten, but about one magnetic run in fifty ended in another state."}, "notes": ["The moments are spins alone, and a site's is that within a sphere whose radius is about 0.4 of its atom's shortest bond.", "A label such as O1 counts that element's sites, in the structure's order.", "r²SCAN binds monovalent Cu in oxides too weakly against divalent Cu and the metal, by about 0.1 eV for each Cu atom in our test against measurement. So it makes Cu₂O unstable against CuO and Cu, though the real one is stable.", "Without a U, the gap in r²SCAN+rVV10 of a compound with moments on an open d shell can be several times too narrow."], "caution": "Some of these results are doubtful; see the notes after them.", "structure": {"cell": {"a": 6.489, "b": 9.081, "c": 10.789, "alpha": 111.63, "beta": 98.95, "gamma": 94.76}, "sites": [["N", "2i", 0.2695, 0.3221, 0.613], ["H", "2i", 0.0121, 0.2407, 0.881], ["H", "2i", 0.0255, 0.0253, 0.3724], ["H", "2i", 0.1494, 0.2873, 0.0266], ["H", "2i", 0.1888, 0.5962, 0.2052], ["H", "2i", 0.2359, 0.6107, 0.8824], ["H", "2i", 0.2328, 0.596, 0.4236], ["H", "2i", 0.2475, 0.0257, 0.4926], ["H", "2i", 0.2976, 0.2467, 0.667], ["H", "2i", 0.3274, 0.8849, 0.9466], ["H", "2i", 0.2757, 0.0314, 0.3332], ["H", "2i", 0.3155, 0.1714, 0.8318], ["H", "2i", 0.3224, 0.4258, 0.8651], ["H", "2i", 0.3269, 0.7504, 0.2122], ["H", "2i", 0.3715, 0.0329, 0.7065], ["H", "2i", 0.38, 0.0135, 0.0988], ["H", "2i", 0.5034, 0.5959, 0.8844], ["Cu", "1a", 0, 0, 0], ["C", "2i", 0.1368, 0.2894, 0.2514], ["C", "2i", 0.192, 0.0732, 0.4165], ["C", "2i", 0.1991, 0.3513, 0.404], ["C", "2i", 0.2188, 0.251, 0.4758], ["C", "2i", 0.242, 0.5159, 0.4774], ["C", "2i", 0.2963, 0.584, 0.6186], ["C", "2i", 0.3046, 0.4816, 0.6885], ["C", "2i", 0.3445, 0.5299, 0.8388], ["C", "2i", 0.3536, 0.7639, 0.6871], ["O", "2i", 0.0588, 0.1426, 0.1923], ["O", "2i", 0.135, 0.2143, 0.9308], ["O", "2i", 0.1631, 0.3864, 0.1955], ["O", "2i", 0.1853, 0.7062, 0.2137], ["O", "2i", 0.2709, 0.9266, 0.0305], ["O", "2i", 0.3155, 0.8415, 0.6139], ["O", "2i", 0.3954, 0.1516, 0.7577], ["O", "2i", 0.444, 0.8216, 0.8113]], "relaxed_in": "r²SCAN+rVV10", "starting_structure": "a measured one from the Crystallography Open Database"}, "values": {"magnetic_order": "ferromagnetic", "kind_of_order_is_decided_in_this_method": false, "net_moment_μB_per_formula_unit": 1.0, "magnetisation_T": 0.02, "site_moments_μB": {"Cu": 0.72, "O1": 0.05}}, "ground_state": {"method": "r²SCAN+rVV10", "program": "dft", "energy_above_hull_meV_per_atom": 119}, "notes_on_the_results": {"notes": ["The lowest orders that were compared lie within 1 meV per magnetic atom of each other, so in this method the crystal would order only below about 10 K, if at all, unless other pairs of spins couple more strongly.", "Its volume ends 7% smaller than in the measured structure from which it began. The calculation leaves out thermal and zero-point expansion.", "The magnetic order is undecided, since the lowest states are too close to rank with confidence. One of them has opposed spins and no net moment, and the values are for another.", "This is the lowest state found from 13 collinear starts. With the full k-points, and relaxed only where that promised a gain, the best other state, in which the share of Cu–Cu pairs that are opposed is all at 6.49 Å, all at 9.08 Å and all at 10.79 Å, lies within 0.1 meV per Cu of it."]}}